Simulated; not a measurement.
{"material": "amorphous Nb₀.₆Dy₀.₄O₂.₁ on 4H-SiC", "family": "amorphous insulators on GaN and silicon carbide", "design": {"channel": "4H-SiC", "host": "Nb", "guest": "Dy", "share": 0.4, "nitrogen": 0}, "what": "one periodic stack of amorphous Nb₀.₆Dy₀.₄O₂.₁ and 4H-SiC(0001), with two interfaces", "formula": "Dy12Nb18C120H24O75Si120", "method": "Quenched from the melt with the learned potential PET-MAD, and partly relaxed in r²SCAN (our DFT code) with the channel's inner planes held. The barriers use this stack's line-up, HSE06 edges for the channel, and dielectric-dependent PBE0 edges for the vibrating glass. The channel is two mirrored halves, whose backs are capped with hydrogen and face each other across a gap.", "check_against_measurements": {"summary": "Barriers for holes were compared with 18 photoemission values from three groups, mostly of simple oxides on GaN. A change of insulator within one group's values was 0.63 eV off, against 1.03 eV for predicting no change, but among the metal oxides alone it was hardly better than predicting no change. Barriers for electrons failed the same check (1.6 eV off, no better than no change), and oxynitrides, the interface's own dipole and the other properties are unchecked.", "properties": {"barrier for holes": {"bar": "missed, with an error in a change of 0.63 eV, where 0.5 was allowed and predicting no change gives 1.03", "least_change_taken_as_resolved": "0.65 eV"}}, "failed": {"barrier for electrons": "an error in a change of 1.63 eV, against a bar of 0.50 and 1.60 for predicting no change"}}, "known_limit": "Against 12 measured cases on GaN and SiC, ten of this method's conduction edges were within about 0.8 eV, as often high as low. MgO's was about 3 eV too low, and that of an oxide of Al and Ti 1.5 eV too high. So a change in the barrier for electrons between insulators was no better than predicting none. Where our DFT code holds a lanthanide's 4f shell in the core, it uses pslibrary's PAW files with an added f projector. That projector was set by agreement with VASP, so a repeat in VASP isn't wholly independent.", "caveats": ["The learned potential treated Dy as Y. DFT has Dy with its 4f shell in the core, so the edges leave out any 4f levels.", "By our own rule, a cell is partly crystallised if its cations' strongest Bragg peak is over half a perfect crystal's. Glassy ones have 0.15 to 0.4 of it, and some lie between.", "The hybrid's gaps of these glasses can miss those of real films by about 2 eV either way. Silica's is 9.9 eV against a measured 8.9 (Afanas'ev and Stesmans, 2000), and MgO's barriers on GaN are 2.3 eV for holes and 0.1 for electrons, against a measured 1.2 and 2.8 (Supardan and colleagues, 2019)."], "quench_ps": 13.8, "partly_crystallised": false, "strongest_bragg_peak_of_the_cations": 0.242, "barriers_ev": {"electrons": -0.469, "holes": 2.54}, "r2scan_gap_at_one_k_point_ev": 1.783, "largest_force_left_ev_angstrom": 0.142, "structure_from_learned_potential": {"lattice_angstrom": [[9.228, 5.328, 0.0], [-9.228, 5.328, 0.0], [0.0, 0.0, 45.724]], "sites_fractional": [["Si", 0.0042, 0.5037, 0.6], ["Si", 0.1626, 0.8378, 0.5987], ["Si", 0.9964, 0.9992, 0.5987], ["Si", 0.1624, 0.3265, 0.5996], ["Si", 0.3327, 0.6682, 0.5987], ["Si", 0.3342, 0.1675, 0.5973], ["Si", 0.4975, 0.4974, 0.602], ["Si", 0.6666, 0.8365, 0.6014], ["Si", 0.5001, 0.0008, 0.5988], ["Si", 0.6688, 0.3374, 0.5999], ["Si", 0.8319, 0.6683, 0.6004], ["Si", 0.8315, 0.1688, 0.6007], ["C", 0.1673, 0.671, 0.5855], ["C", 0.3341, 0.001, 0.585], ["C", 0.1651, 0.1636, 0.5848], ["C", 0.331, 0.4978, 0.5867], ["C", 0.5012, 0.8345, 0.5858], ["C", 0.5014, 0.3356, 0.5858], ["C", 0.6627, 0.6668, 0.5873], ["C", 0.8313, 0.0022, 0.5863], ["C", 0.6664, 0.1688, 0.586], ["C", 0.8354, 0.5025, 0.5862], ["C", 0.9961, 0.8341, 0.585], ["C", 0.9988, 0.3329, 0.5863], ["Si", 0.1664, 0.6672, 0.5444], ["Si", 0.3336, 1.0, 0.544], ["Si", 0.1661, 0.166, 0.5439], ["Si", 0.3331, 0.4995, 0.5449], ["Si", 0.5006, 0.8334, 0.5445], ["Si", 0.5007, 0.3344, 0.5445], ["Si", 0.6654, 0.6666, 0.5453], ["Si", 0.8327, 0.0002, 0.5447], ["Si", 0.6669, 0.1672, 0.5446], ["Si", 0.8337, 0.5006, 0.5448], ["Si", 0.999, 0.8332, 0.5442], ["Si", 0.9995, 0.333, 0.5448], ["C", 0.1667, 0.5, 0.5306], ["C", 0.3333, 0.8333, 0.5306], ["C", 0.1667, 1.0, 0.5306], ["C", 0.3333, 0.3333, 0.5306], ["C", 0.5, 0.6667, 0.5306], ["C", 0.5, 0.1667, 0.5306], ["C", 0.6667, 0.5, 0.5306], ["C", 0.8333, 0.8333, 0.5306], ["C", 0.6667, 1.0, 0.5306], ["C", 0.8333, 0.3333, 0.5306], ["C", 0.0, 0.6667, 0.5306], ["C", 0.0, 0.1667, 0.5306], ["Si", 0.1667, 0.5, 0.4892], ["Si", 0.3333, 0.8333, 0.4892], ["Si", 0.1667, 1.0, 0.4892], ["Si", 0.3333, 0.3333, 0.4892], ["Si", 0.5, 0.6667, 0.4892], ["Si", 0.5, 0.1667, 0.4892], ["Si", 0.6667, 0.5, 0.4892], ["Si", 0.8333, 0.8333, 0.4892], ["Si", 0.6667, 1.0, 0.4892], ["Si", 0.8333, 0.3333, 0.4892], ["Si", 0.0, 0.6667, 0.4892], ["Si", 0.0, 0.1667, 0.4892], ["C", 0.1667, 0.6667, 0.4754], ["C", 0.3333, 0.0, 0.4754], ["C", 0.1667, 0.1667, 0.4754], ["C", 0.3333, 0.5, 0.4754], ["C", 0.5, 0.8333, 0.4754], ["C", 0.5, 0.3333, 0.4754], ["C", 0.6667, 0.6667, 0.4754], ["C", 0.8333, 0.0, 0.4754], ["C", 0.6667, 0.1667, 0.4754], ["C", 0.8333, 0.5, 0.4754], ["C", 0.0, 0.8333, 0.4754], ["C", 0.0, 0.3333, 0.4754], ["Si", 0.1667, 0.6667, 0.4341], ["Si", 0.3333, 0.0, 0.4341], ["Si", 0.1667, 0.1667, 0.4341], ["Si", 0.3333, 0.5, 0.4341], ["Si", 0.5, 0.8333, 0.4341], ["Si", 0.5, 0.3333, 0.4341], ["Si", 0.6667, 0.6667, 0.4341], ["Si", 0.8333, 0.0, 0.4341], ["Si", 0.6667, 0.1667, 0.4341], ["Si", 0.8333, 0.5, 0.4341], ["Si", 0.0, 0.8333, 0.4341], ["Si", 0.0, 0.3333, 0.4341], ["C", 1.0, 0.5, 0.4205], ["C", 0.1667, 0.8333, 0.4205], ["C", 0.0, 0.0, 0.4205], ["C", 0.1667, 0.3333, 0.4205], ["C", 0.3333, 0.6667, 0.4205], ["C", 0.3333, 0.1667, 0.4205], ["C", 0.5, 0.5, 0.4205], ["C", 0.6667, 0.8333, 0.4205], ["C", 0.5, 1.0, 0.4205], ["C", 0.6667, 0.3333, 0.4205], ["C", 0.8333, 0.6667, 0.4205], ["C", 0.8333, 0.1667, 0.4205], ["Si", 1.0, 0.5, 0.3791], ["Si", 0.1667, 0.8333, 0.3791], ["Si", 0.0, 0.0, 0.3791], ["Si", 0.1667, 0.3333, 0.3791], ["Si", 0.3333, 0.6667, 0.3791], ["Si", 0.3333, 0.1667, 0.3791], ["Si", 0.5, 0.5, 0.3791], ["Si", 0.6667, 0.8333, 0.3791], ["Si", 0.5, 1.0, 0.3791], ["Si", 0.6667, 0.3333, 0.3791], ["Si", 0.8333, 0.6667, 0.3791], ["Si", 0.8333, 0.1667, 0.3791], ["C", 0.1667, 0.6667, 0.3653], ["C", 0.3333, 0.0, 0.3653], ["C", 0.1667, 0.1667, 0.3653], ["C", 0.3333, 0.5, 0.3653], ["C", 0.5, 0.8333, 0.3653], ["C", 0.5, 0.3333, 0.3653], ["C", 0.6667, 0.6667, 0.3653], ["C", 0.8333, 0.0, 0.3653], ["C", 0.6667, 0.1667, 0.3653], ["C", 0.8333, 0.5, 0.3653], ["C", 0.0, 0.8333, 0.3653], ["C", 0.0, 0.3333, 0.3653], ["H", 0.1667, 0.6667, 0.3419], ["H", 0.3333, 0.0, 0.3419], ["H", 0.1667, 0.1667, 0.3419], ["H", 0.3333, 0.5, 0.3419], ["H", 0.5, 0.8333, 0.3419], ["H", 0.5, 0.3333, 0.3419], ["H", 0.6667, 0.6667, 0.3419], ["H", 0.8333, 0.0, 0.3419], ["H", 0.6667, 0.1667, 0.3419], ["H", 0.8333, 0.5, 0.3419], ["H", 0.0, 0.8333, 0.3419], ["H", 0.0, 0.3333, 0.3419], ["Si", 0.0031, 0.5057, 0.9973], ["Si", 0.1691, 0.8379, 0.9985], ["Si", 0.9976, 0.001, 0.0001], ["Si", 0.1669, 0.3364, 0.0002], ["Si", 0.3371, 0.671, 0.0013], ["Si", 0.3333, 0.1736, 0.9987], ["Si", 0.5027, 0.5059, 0.0018], ["Si", 0.6671, 0.8386, 0.0006], ["Si", 0.4993, 0.0052, 0.0009], ["Si", 0.6708, 0.3396, 0.9998], ["Si", 0.838, 0.67, 0.9972], ["Si", 0.8338, 0.168, 0.9997], ["C", 0.1692, 0.6705, 0.0132], ["C", 0.3339, 0.007, 0.0129], ["C", 0.1659, 0.1687, 0.0132], ["C", 0.334, 0.5022, 0.0144], ["C", 0.502, 0.8392, 0.0146], ["C", 0.5019, 0.3372, 0.0133], ["C", 0.6702, 0.6718, 0.0127], ["C", 0.8331, 0.0023, 0.0145], ["C", 0.6678, 0.171, 0.0131], ["C", 0.836, 0.5038, 0.013], ["C", 0.0014, 0.8363, 0.013], ["C", 0.0005, 0.3367, 0.0125], ["Si", 0.1665, 0.6671, 0.0545], ["Si", 0.3329, 0.0012, 0.0546], ["Si", 0.1664, 0.1666, 0.0548], ["Si", 0.333, 0.5002, 0.0554], ["Si", 0.5004, 0.8345, 0.0555], ["Si", 0.5004, 0.3337, 0.0549], ["Si", 0.668, 0.6678, 0.0547], ["Si", 0.8333, 0.0002, 0.0553], ["Si", 0.6671, 0.1676, 0.0549], ["Si", 0.8342, 0.501, 0.0543], ["Si", 0.0, 0.8333, 0.0544], ["Si", 0.0, 0.3342, 0.0544], ["C", 0.1667, 0.5, 0.0687], ["C", 0.3333, 0.8333, 0.0687], ["C", 0.1667, 1.0, 0.0687], ["C", 0.3333, 0.3333, 0.0687], ["C", 0.5, 0.6667, 0.0687], ["C", 0.5, 0.1667, 0.0687], ["C", 0.6667, 0.5, 0.0687], ["C", 0.8333, 0.8333, 0.0687], ["C", 0.6667, 1.0, 0.0687], ["C", 0.8333, 0.3333, 0.0687], ["C", 0.0, 0.6667, 0.0687], ["C", 0.0, 0.1667, 0.0687], ["Si", 0.1667, 0.5, 0.1101], ["Si", 0.3333, 0.8333, 0.1101], ["Si", 0.1667, 1.0, 0.1101], ["Si", 0.3333, 0.3333, 0.1101], ["Si", 0.5, 0.6667, 0.1101], ["Si", 0.5, 0.1667, 0.1101], ["Si", 0.6667, 0.5, 0.1101], ["Si", 0.8333, 0.8333, 0.1101], ["Si", 0.6667, 1.0, 0.1101], ["Si", 0.8333, 0.3333, 0.1101], ["Si", 0.0, 0.6667, 0.1101], ["Si", 0.0, 0.1667, 0.1101], ["C", 0.1667, 0.6667, 0.1239], ["C", 0.3333, 0.0, 0.1239], ["C", 0.1667, 0.1667, 0.1239], ["C", 0.3333, 0.5, 0.1239], ["C", 0.5, 0.8333, 0.1239], ["C", 0.5, 0.3333, 0.1239], ["C", 0.6667, 0.6667, 0.1239], ["C", 0.8333, 0.0, 0.1239], ["C", 0.6667, 0.1667, 0.1239], ["C", 0.8333, 0.5, 0.1239], ["C", 0.0, 0.8333, 0.1239], ["C", 0.0, 0.3333, 0.1239], ["Si", 0.1667, 0.6667, 0.1652], ["Si", 0.3333, 0.0, 0.1652], ["Si", 0.1667, 0.1667, 0.1652], ["Si", 0.3333, 0.5, 0.1652], ["Si", 0.5, 0.8333, 0.1652], ["Si", 0.5, 0.3333, 0.1652], ["Si", 0.6667, 0.6667, 0.1652], ["Si", 0.8333, 0.0, 0.1652], ["Si", 0.6667, 0.1667, 0.1652], ["Si", 0.8333, 0.5, 0.1652], ["Si", 0.0, 0.8333, 0.1652], ["Si", 0.0, 0.3333, 0.1652], ["C", 1.0, 0.5, 0.1789], ["C", 0.1667, 0.8333, 0.1789], ["C", 0.0, 0.0, 0.1789], ["C", 0.1667, 0.3333, 0.1789], ["C", 0.3333, 0.6667, 0.1789], ["C", 0.3333, 0.1667, 0.1789], ["C", 0.5, 0.5, 0.1789], ["C", 0.6667, 0.8333, 0.1789], ["C", 0.5, 1.0, 0.1789], ["C", 0.6667, 0.3333, 0.1789], ["C", 0.8333, 0.6667, 0.1789], ["C", 0.8333, 0.1667, 0.1789], ["Si", 1.0, 0.5, 0.2203], ["Si", 0.1667, 0.8333, 0.2203], ["Si", 0.0, 0.0, 0.2203], ["Si", 0.1667, 0.3333, 0.2203], ["Si", 0.3333, 0.6667, 0.2203], ["Si", 0.3333, 0.1667, 0.2203], ["Si", 0.5, 0.5, 0.2203], ["Si", 0.6667, 0.8333, 0.2203], ["Si", 0.5, 1.0, 0.2203], ["Si", 0.6667, 0.3333, 0.2203], ["Si", 0.8333, 0.6667, 0.2203], ["Si", 0.8333, 0.1667, 0.2203], ["C", 0.1667, 0.6667, 0.2341], ["C", 0.3333, 0.0, 0.2341], ["C", 0.1667, 0.1667, 0.2341], ["C", 0.3333, 0.5, 0.2341], ["C", 0.5, 0.8333, 0.2341], ["C", 0.5, 0.3333, 0.2341], ["C", 0.6667, 0.6667, 0.2341], ["C", 0.8333, 0.0, 0.2341], ["C", 0.6667, 0.1667, 0.2341], ["C", 0.8333, 0.5, 0.2341], ["C", 0.0, 0.8333, 0.2341], ["C", 0.0, 0.3333, 0.2341], ["H", 0.1667, 0.6667, 0.2575], ["H", 0.3333, 0.0, 0.2575], ["H", 0.1667, 0.1667, 0.2575], ["H", 0.3333, 0.5, 0.2575], ["H", 0.5, 0.8333, 0.2575], ["H", 0.5, 0.3333, 0.2575], ["H", 0.6667, 0.6667, 0.2575], ["H", 0.8333, 0.0, 0.2575], ["H", 0.6667, 0.1667, 0.2575], ["H", 0.8333, 0.5, 0.2575], ["H", 0.0, 0.8333, 0.2575], ["H", 0.0, 0.3333, 0.2575], ["O", 0.235, 0.4696, 0.8503], ["Nb", 0.7692, 0.9519, 0.7364], ["Nb", 0.8336, 0.0037, 0.9386], ["O", 0.3361, 0.2045, 0.9628], ["Dy", 0.3096, 0.4921, 0.6632], ["Dy", 0.4823, 0.9844, 0.7642], ["O", 0.3088, 0.4745, 0.9109], ["Dy", 0.8579, 0.3785, 0.6666], ["O", 0.1734, 0.8406, 0.9634], ["O", 0.8869, 0.2918, 0.8585], ["O", 0.8119, 0.5431, 0.6886], ["Nb", 0.6587, 0.0186, 0.6662], ["O", 0.6624, 0.8511, 0.9639], ["O", 0.6629, 0.2122, 0.9032], ["O", 0.9174, 0.3997, 0.7163], ["O", 0.2534, 0.2687, 0.6826], ["O", 0.1205, 0.6675, 0.8213], ["O", 0.815, 0.521, 0.9037], ["O", 0.0492, 0.948, 0.6883], ["O", 0.4755, 0.6249, 0.6967], ["Nb", 0.374, 0.7077, 0.7203], ["O", 0.1886, 0.3439, 0.9641], ["O", 0.5354, 0.5513, 0.7733], ["O", 0.7931, 0.9982, 0.6925], ["O", 0.3337, 0.1689, 0.6336], ["O", 0.5543, 0.8243, 0.7444], ["O", 0.8154, 0.1682, 0.637], ["O", 0.7574, 0.9666, 0.8593], ["O", 0.1494, 0.388, 0.7895], ["Dy", 0.0226, 0.6855, 0.9335], ["O", 0.3128, 0.0533, 0.6824], ["O", 0.8314, 0.6794, 0.6353], ["Dy", 0.0615, 0.2649, 0.8302], ["O", 0.9822, 0.5341, 0.7659], ["O", 0.4936, 0.505, 0.9649], ["O", 0.0162, 0.5039, 0.6353], ["O", 0.346, 0.537, 0.7408], ["O", 0.2814, 0.7148, 0.7636], ["Nb", 0.5697, 0.8591, 0.8379], ["O", 0.367, 0.6825, 0.9659], ["Nb", 0.2658, 0.5831, 0.8832], ["O", 0.1624, 0.8578, 0.6338], ["O", 0.3463, 0.8974, 0.7217], ["O", 0.6412, 0.9511, 0.9156], ["O", 0.485, 0.8795, 0.8043], ["O", 0.9079, 0.1567, 0.909], ["O", 0.9755, 0.0022, 0.9642], ["O", 0.6158, 0.0922, 0.8467], ["O", 0.8274, 0.149, 0.9643], ["O", 0.6493, 0.1767, 0.6817], ["Dy", 0.963, 0.3049, 0.7581], ["O", 0.0896, 0.5676, 0.8886], ["O", 0.9959, 0.0037, 0.6352], ["Nb", 0.3502, 0.3712, 0.9412], ["O", 0.9754, 0.7804, 0.7888], ["O", 0.8508, 0.7473, 0.844], ["Nb", 0.1151, 0.7136, 0.7832], ["O", 0.7324, 0.7498, 0.7175], ["Nb", 0.9409, 0.8986, 0.8724], ["Dy", 0.3029, 0.8289, 0.6618], ["O", 0.6712, 0.3425, 0.6358], ["Dy", 0.7392, 0.6519, 0.799], ["O", 0.8601, 0.2378, 0.802], ["Dy", 0.3569, 0.581, 0.7894], ["Nb", 0.6665, 0.3663, 0.9227], ["O", 0.0426, 0.7589, 0.7264], ["O", 0.5765, 0.1895, 0.7904], ["Nb", 0.1687, 0.1049, 0.6607], ["O", 0.7227, 0.0942, 0.7476], ["O", 0.0443, 0.8095, 0.8855], ["Dy", 0.5075, 0.293, 0.67], ["O", 0.7618, 0.4511, 0.826], ["O", 0.0075, 0.5156, 0.9623], ["O", 0.4848, 0.4794, 0.6381], ["O", 0.5224, 0.4036, 0.7117], ["O", 0.5009, 0.9929, 0.6351], ["O", 0.7427, 0.5463, 0.75], ["O", 0.2179, 0.9267, 0.7697], ["Nb", 0.2003, 0.9543, 0.7185], ["O", 0.0876, 0.0984, 0.8018], ["Nb", 0.7092, 0.2528, 0.8193], ["Nb", 0.0426, 0.9824, 0.772], ["O", 0.2269, 0.6311, 0.6916], ["Nb", 0.8878, 0.5599, 0.726], ["Nb", 0.7671, 0.1347, 0.8816], ["O", 0.503, 0.8693, 0.6859], ["Nb", 0.5602, 0.5668, 0.7309], ["O", 0.581, 0.7056, 0.8222], ["O", 0.4918, 0.3565, 0.914], ["O", 0.1953, 0.0957, 0.7396], ["O", 0.0545, 0.085, 0.8601], ["O", 0.4207, 0.7566, 0.8634], ["O", 0.8185, 0.8703, 0.7714], ["Dy", 0.8186, 0.8033, 0.6696], ["O", 0.6691, 0.3401, 0.9634], ["O", 0.1586, 0.3018, 0.635], ["O", 0.3334, 0.6715, 0.6345], ["O", 0.4899, 0.9974, 0.9644], ["Dy", 0.9454, 0.6025, 0.8578], ["O", 0.8576, 0.8846, 0.91], ["O", 0.9685, 0.097, 0.7461], ["Nb", 0.4738, 0.8467, 0.9406], ["O", 0.6783, 0.8583, 0.6378], ["O", 0.846, 0.6683, 0.9621], ["O", 0.3321, 0.7669, 0.9136]]}, "structure_after_r2scan": {"lattice_angstrom": [[9.228, 5.328, 0.0], [-9.228, 5.328, 0.0], [0.0, 0.0, 45.724]], "sites_fractional": [["Si", 0.0028, 0.5038, 0.6], ["Si", 0.1631, 0.8376, 0.5985], ["Si", 0.9974, 0.9985, 0.5986], ["Si", 0.1611, 0.3307, 0.5994], ["Si", 0.334, 0.6621, 0.5983], ["Si", 0.3346, 0.165, 0.5973], ["Si", 0.4969, 0.4936, 0.6013], ["Si", 0.6667, 0.8332, 0.601], ["Si", 0.4983, 0.9963, 0.5987], ["Si", 0.6688, 0.3342, 0.5998], ["Si", 0.8315, 0.6657, 0.6002], ["Si", 0.8305, 0.1657, 0.6004], ["C", 0.1689, 0.6703, 0.5861], ["C", 0.3337, 0.9988, 0.5848], ["C", 0.1656, 0.1648, 0.5857], ["C", 0.332, 0.4954, 0.5856], ["C", 0.5009, 0.8312, 0.5858], ["C", 0.5015, 0.3325, 0.5858], ["C", 0.6629, 0.6644, 0.5873], ["C", 0.8319, 0.0, 0.5865], ["C", 0.6648, 0.165, 0.5862], ["C", 0.8341, 0.5007, 0.5861], ["C", 0.9961, 0.8326, 0.5851], ["C", 0.996, 0.3325, 0.586], ["Si", 0.1668, 0.6674, 0.5445], ["Si", 0.3337, 0.9996, 0.5438], ["Si", 0.1663, 0.1662, 0.5442], ["Si", 0.3335, 0.4991, 0.5445], ["Si", 0.5005, 0.8328, 0.5444], ["Si", 0.5007, 0.3337, 0.5444], ["Si", 0.6653, 0.6661, 0.5452], ["Si", 0.833, 1.0, 0.5446], ["Si", 0.6665, 0.1666, 0.5446], ["Si", 0.8334, 0.5, 0.5447], ["Si", 0.999, 0.833, 0.5441], ["Si", 0.9987, 0.333, 0.5446], ["C", 0.1667, 0.5, 0.5306], ["C", 0.3333, 0.8333, 0.5306], ["C", 0.1667, 1.0, 0.5306], ["C", 0.3333, 0.3333, 0.5306], ["C", 0.5, 0.6667, 0.5306], ["C", 0.5, 0.1667, 0.5306], ["C", 0.6667, 0.5, 0.5306], ["C", 0.8333, 0.8333, 0.5306], ["C", 0.6667, 1.0, 0.5306], ["C", 0.8333, 0.3333, 0.5306], ["C", 0.0, 0.6667, 0.5306], ["C", 0.0, 0.1667, 0.5306], ["Si", 0.1667, 0.5, 0.4892], ["Si", 0.3333, 0.8333, 0.4892], ["Si", 0.1667, 1.0, 0.4892], ["Si", 0.3333, 0.3333, 0.4892], ["Si", 0.5, 0.6667, 0.4892], ["Si", 0.5, 0.1667, 0.4892], ["Si", 0.6667, 0.5, 0.4892], ["Si", 0.8333, 0.8333, 0.4892], ["Si", 0.6667, 1.0, 0.4892], ["Si", 0.8333, 0.3333, 0.4892], ["Si", 0.0, 0.6667, 0.4892], ["Si", 0.0, 0.1667, 0.4892], ["C", 0.1667, 0.6667, 0.4754], ["C", 0.3333, 0.0, 0.4754], ["C", 0.1667, 0.1667, 0.4754], ["C", 0.3333, 0.5, 0.4754], ["C", 0.5, 0.8333, 0.4754], ["C", 0.5, 0.3333, 0.4754], ["C", 0.6667, 0.6667, 0.4754], ["C", 0.8333, 0.0, 0.4754], ["C", 0.6667, 0.1667, 0.4754], ["C", 0.8333, 0.5, 0.4754], ["C", 0.0, 0.8333, 0.4754], ["C", 0.0, 0.3333, 0.4754], ["Si", 0.1667, 0.6667, 0.4341], ["Si", 0.3333, 0.0, 0.4341], ["Si", 0.1667, 0.1667, 0.4341], ["Si", 0.3333, 0.5, 0.4341], ["Si", 0.5, 0.8333, 0.4341], ["Si", 0.5, 0.3333, 0.4341], ["Si", 0.6667, 0.6667, 0.4341], ["Si", 0.8333, 0.0, 0.4341], ["Si", 0.6667, 0.1667, 0.4341], ["Si", 0.8333, 0.5, 0.4341], ["Si", 0.0, 0.8333, 0.4341], ["Si", 0.0, 0.3333, 0.4341], ["C", 1.0, 0.5, 0.4205], ["C", 0.1667, 0.8333, 0.4205], ["C", 0.0, 0.0, 0.4205], ["C", 0.1667, 0.3333, 0.4205], ["C", 0.3333, 0.6667, 0.4205], ["C", 0.3333, 0.1667, 0.4205], ["C", 0.5, 0.5, 0.4205], ["C", 0.6667, 0.8333, 0.4205], ["C", 0.5, 1.0, 0.4205], ["C", 0.6667, 0.3333, 0.4205], ["C", 0.8333, 0.6667, 0.4205], ["C", 0.8333, 0.1667, 0.4205], ["Si", 1.0, 0.5, 0.3791], ["Si", 0.1667, 0.8333, 0.3791], ["Si", 0.0, 0.0, 0.3791], ["Si", 0.1667, 0.3333, 0.3791], ["Si", 0.3333, 0.6667, 0.3791], ["Si", 0.3333, 0.1667, 0.3791], ["Si", 0.5, 0.5, 0.3791], ["Si", 0.6667, 0.8333, 0.3791], ["Si", 0.5, 1.0, 0.3791], ["Si", 0.6667, 0.3333, 0.3791], ["Si", 0.8333, 0.6667, 0.3791], ["Si", 0.8333, 0.1667, 0.3791], ["C", 0.1667, 0.6667, 0.3653], ["C", 0.3333, 0.0, 0.3653], ["C", 0.1667, 0.1667, 0.3653], ["C", 0.3333, 0.5, 0.3653], ["C", 0.5, 0.8333, 0.3653], ["C", 0.5, 0.3333, 0.3653], ["C", 0.6667, 0.6667, 0.3653], ["C", 0.8333, 0.0, 0.3653], ["C", 0.6667, 0.1667, 0.3653], ["C", 0.8333, 0.5, 0.3653], ["C", 0.0, 0.8333, 0.3653], ["C", 0.0, 0.3333, 0.3653], ["H", 0.1667, 0.6667, 0.3419], ["H", 0.3333, 0.0, 0.3419], ["H", 0.1667, 0.1667, 0.3419], ["H", 0.3333, 0.5, 0.3419], ["H", 0.5, 0.8333, 0.3419], ["H", 0.5, 0.3333, 0.3419], ["H", 0.6667, 0.6667, 0.3419], ["H", 0.8333, 0.0, 0.3419], ["H", 0.6667, 0.1667, 0.3419], ["H", 0.8333, 0.5, 0.3419], ["H", 0.0, 0.8333, 0.3419], ["H", 0.0, 0.3333, 0.3419], ["Si", 0.0019, 0.5021, 0.9976], ["Si", 0.1677, 0.8342, 0.9986], ["Si", 0.9977, 0.9978, 0.0007], ["Si", 0.1668, 0.3332, 0.0006], ["Si", 0.336, 0.6674, 0.0016], ["Si", 0.3325, 0.1691, 0.9995], ["Si", 0.5015, 0.502, 0.002], ["Si", 0.666, 0.8344, 0.001], ["Si", 0.4982, 0.001, 0.0006], ["Si", 0.6697, 0.3357, 0.9998], ["Si", 0.8366, 0.6668, 0.9978], ["Si", 0.8335, 0.1644, 0.9994], ["C", 0.1683, 0.6673, 0.0132], ["C", 0.3332, 0.0029, 0.013], ["C", 0.1653, 0.1658, 0.0135], ["C", 0.3336, 0.4995, 0.0145], ["C", 0.5011, 0.836, 0.0146], ["C", 0.5015, 0.3341, 0.0134], ["C", 0.6688, 0.6683, 0.0129], ["C", 0.8325, 0.9993, 0.0144], ["C", 0.6673, 0.1673, 0.0127], ["C", 0.8348, 0.5005, 0.0131], ["C", 0.0008, 0.8333, 0.0133], ["C", 0.9998, 0.3335, 0.0123], ["Si", 0.1664, 0.6666, 0.0545], ["Si", 0.3328, 0.0004, 0.0547], ["Si", 0.1662, 0.166, 0.055], ["Si", 0.3329, 0.4997, 0.0555], ["Si", 0.5003, 0.8341, 0.0555], ["Si", 0.5004, 0.3332, 0.055], ["Si", 0.6677, 0.6671, 0.0548], ["Si", 0.8331, 0.9997, 0.0553], ["Si", 0.667, 0.1669, 0.0547], ["Si", 0.8339, 0.5003, 0.0544], ["Si", 1.0, 0.8329, 0.0546], ["Si", 0.9998, 0.3335, 0.0544], ["C", 0.1667, 0.5, 0.0687], ["C", 0.3333, 0.8333, 0.0687], ["C", 0.1667, 1.0, 0.0687], ["C", 0.3333, 0.3333, 0.0687], ["C", 0.5, 0.6667, 0.0687], ["C", 0.5, 0.1667, 0.0687], ["C", 0.6667, 0.5, 0.0687], ["C", 0.8333, 0.8333, 0.0687], ["C", 0.6667, 1.0, 0.0687], ["C", 0.8333, 0.3333, 0.0687], ["C", 0.0, 0.6667, 0.0687], ["C", 0.0, 0.1667, 0.0687], ["Si", 0.1667, 0.5, 0.1101], ["Si", 0.3333, 0.8333, 0.1101], ["Si", 0.1667, 1.0, 0.1101], ["Si", 0.3333, 0.3333, 0.1101], ["Si", 0.5, 0.6667, 0.1101], ["Si", 0.5, 0.1667, 0.1101], ["Si", 0.6667, 0.5, 0.1101], ["Si", 0.8333, 0.8333, 0.1101], ["Si", 0.6667, 1.0, 0.1101], ["Si", 0.8333, 0.3333, 0.1101], ["Si", 0.0, 0.6667, 0.1101], ["Si", 0.0, 0.1667, 0.1101], ["C", 0.1667, 0.6667, 0.1239], ["C", 0.3333, 0.0, 0.1239], ["C", 0.1667, 0.1667, 0.1239], ["C", 0.3333, 0.5, 0.1239], ["C", 0.5, 0.8333, 0.1239], ["C", 0.5, 0.3333, 0.1239], ["C", 0.6667, 0.6667, 0.1239], ["C", 0.8333, 0.0, 0.1239], ["C", 0.6667, 0.1667, 0.1239], ["C", 0.8333, 0.5, 0.1239], ["C", 0.0, 0.8333, 0.1239], ["C", 0.0, 0.3333, 0.1239], ["Si", 0.1667, 0.6667, 0.1652], ["Si", 0.3333, 0.0, 0.1652], ["Si", 0.1667, 0.1667, 0.1652], ["Si", 0.3333, 0.5, 0.1652], ["Si", 0.5, 0.8333, 0.1652], ["Si", 0.5, 0.3333, 0.1652], ["Si", 0.6667, 0.6667, 0.1652], ["Si", 0.8333, 0.0, 0.1652], ["Si", 0.6667, 0.1667, 0.1652], ["Si", 0.8333, 0.5, 0.1652], ["Si", 0.0, 0.8333, 0.1652], ["Si", 0.0, 0.3333, 0.1652], ["C", 1.0, 0.5, 0.1789], ["C", 0.1667, 0.8333, 0.1789], ["C", 0.0, 0.0, 0.1789], ["C", 0.1667, 0.3333, 0.1789], ["C", 0.3333, 0.6667, 0.1789], ["C", 0.3333, 0.1667, 0.1789], ["C", 0.5, 0.5, 0.1789], ["C", 0.6667, 0.8333, 0.1789], ["C", 0.5, 1.0, 0.1789], ["C", 0.6667, 0.3333, 0.1789], ["C", 0.8333, 0.6667, 0.1789], ["C", 0.8333, 0.1667, 0.1789], ["Si", 1.0, 0.5, 0.2203], ["Si", 0.1667, 0.8333, 0.2203], ["Si", 0.0, 0.0, 0.2203], ["Si", 0.1667, 0.3333, 0.2203], ["Si", 0.3333, 0.6667, 0.2203], ["Si", 0.3333, 0.1667, 0.2203], ["Si", 0.5, 0.5, 0.2203], ["Si", 0.6667, 0.8333, 0.2203], ["Si", 0.5, 1.0, 0.2203], ["Si", 0.6667, 0.3333, 0.2203], ["Si", 0.8333, 0.6667, 0.2203], ["Si", 0.8333, 0.1667, 0.2203], ["C", 0.1667, 0.6667, 0.2341], ["C", 0.3333, 0.0, 0.2341], ["C", 0.1667, 0.1667, 0.2341], ["C", 0.3333, 0.5, 0.2341], ["C", 0.5, 0.8333, 0.2341], ["C", 0.5, 0.3333, 0.2341], ["C", 0.6667, 0.6667, 0.2341], ["C", 0.8333, 0.0, 0.2341], ["C", 0.6667, 0.1667, 0.2341], ["C", 0.8333, 0.5, 0.2341], ["C", 0.0, 0.8333, 0.2341], ["C", 0.0, 0.3333, 0.2341], ["H", 0.1667, 0.6667, 0.2575], ["H", 0.3333, 0.0, 0.2575], ["H", 0.1667, 0.1667, 0.2575], ["H", 0.3333, 0.5, 0.2575], ["H", 0.5, 0.8333, 0.2575], ["H", 0.5, 0.3333, 0.2575], ["H", 0.6667, 0.6667, 0.2575], ["H", 0.8333, 0.0, 0.2575], ["H", 0.6667, 0.1667, 0.2575], ["H", 0.8333, 0.5, 0.2575], ["H", 0.0, 0.8333, 0.2575], ["H", 0.0, 0.3333, 0.2575], ["O", 0.2225, 0.4453, 0.8524], ["Nb", 0.7667, 0.9294, 0.7373], ["Nb", 0.8343, 0.9926, 0.9394], ["O", 0.3343, 0.1945, 0.9635], ["Dy", 0.3129, 0.4689, 0.6634], ["Dy", 0.4849, 0.9615, 0.7662], ["O", 0.31, 0.4644, 0.9118], ["Dy", 0.8621, 0.3641, 0.6652], ["O", 0.1694, 0.8345, 0.9635], ["O", 0.8802, 0.2657, 0.8584], ["O", 0.8151, 0.5245, 0.689], ["Nb", 0.6521, 0.0009, 0.6654], ["O", 0.6613, 0.8434, 0.9641], ["O", 0.6576, 0.1933, 0.9023], ["O", 0.918, 0.3745, 0.7162], ["O", 0.2394, 0.2253, 0.679], ["O", 0.1123, 0.6464, 0.8218], ["O", 0.8068, 0.5031, 0.9041], ["O", 0.0431, 0.904, 0.6888], ["O", 0.4891, 0.6221, 0.6969], ["Nb", 0.3762, 0.6909, 0.7198], ["O", 0.1894, 0.3382, 0.9645], ["O", 0.5366, 0.5312, 0.773], ["O", 0.7795, 0.9731, 0.6932], ["O", 0.3373, 0.1555, 0.6336], ["O", 0.5542, 0.8042, 0.7454], ["O", 0.8117, 0.1578, 0.637], ["O", 0.7545, 0.9369, 0.8604], ["O", 0.1524, 0.3666, 0.79], ["Dy", 0.014, 0.6775, 0.9346], ["O", 0.3116, 0.0155, 0.6833], ["O", 0.8313, 0.6737, 0.6353], ["Dy", 0.0597, 0.2429, 0.8307], ["O", 0.9725, 0.5028, 0.7673], ["O", 0.4919, 0.4973, 0.965], ["O", 0.0138, 0.5138, 0.6354], ["O", 0.3504, 0.5178, 0.7398], ["O", 0.2753, 0.6865, 0.7638], ["Nb", 0.5688, 0.8282, 0.8384], ["O", 0.3645, 0.6764, 0.966], ["Nb", 0.2598, 0.5643, 0.8844], ["O", 0.1644, 0.8622, 0.6342], ["O", 0.3534, 0.8792, 0.7248], ["O", 0.6424, 0.9392, 0.9153], ["O", 0.4798, 0.8434, 0.8048], ["O", 0.9079, 0.14, 0.9084], ["O", 0.9781, 0.9972, 0.9646], ["O", 0.6155, 0.0619, 0.8464], ["O", 0.828, 0.1415, 0.9637], ["O", 0.6486, 0.1613, 0.6815], ["Dy", 0.9659, 0.2822, 0.7585], ["O", 0.0847, 0.5496, 0.8906], ["O", 0.9984, 0.9975, 0.6357], ["Nb", 0.3487, 0.3586, 0.9422], ["O", 0.9682, 0.7521, 0.7878], ["O", 0.8458, 0.7222, 0.8445], ["Nb", 0.1091, 0.6855, 0.7831], ["O", 0.7374, 0.7291, 0.7193], ["Nb", 0.9342, 0.8761, 0.8728], ["Dy", 0.2904, 0.7947, 0.6595], ["O", 0.6737, 0.3349, 0.6359], ["Dy", 0.7364, 0.6216, 0.7997], ["O", 0.8637, 0.2135, 0.8023], ["Dy", 0.36, 0.5624, 0.7888], ["Nb", 0.6596, 0.3464, 0.9225], ["O", 0.047, 0.7253, 0.7285], ["O", 0.581, 0.1672, 0.7917], ["Nb", 0.1641, 0.0521, 0.6605], ["O", 0.7242, 0.0735, 0.7493], ["O", 0.0381, 0.7875, 0.886], ["Dy", 0.5032, 0.2616, 0.669], ["O", 0.7605, 0.4252, 0.8269], ["O", 0.0043, 0.5101, 0.9625], ["O", 0.4841, 0.4707, 0.6373], ["O", 0.5134, 0.385, 0.709], ["O", 0.4935, 0.9797, 0.6352], ["O", 0.7323, 0.5093, 0.7491], ["O", 0.2135, 0.9004, 0.7705], ["Nb", 0.1992, 0.9209, 0.72], ["O", 0.0869, 0.0741, 0.8021], ["Nb", 0.7144, 0.2294, 0.8204], ["Nb", 0.0389, 0.9572, 0.7724], ["O", 0.2266, 0.6084, 0.692], ["Nb", 0.884, 0.5296, 0.7261], ["Nb", 0.7585, 0.1078, 0.8824], ["O", 0.4917, 0.8529, 0.6849], ["Nb", 0.5607, 0.545, 0.7306], ["O", 0.5786, 0.6735, 0.8232], ["O", 0.4868, 0.3391, 0.9143], ["O", 0.1891, 0.0649, 0.7391], ["O", 0.0517, 0.06, 0.8602], ["O", 0.4189, 0.7307, 0.8637], ["O", 0.8153, 0.8497, 0.7729], ["Dy", 0.8056, 0.7818, 0.6703], ["O", 0.6672, 0.332, 0.9633], ["O", 0.1497, 0.3256, 0.6344], ["O", 0.3372, 0.6536, 0.6343], ["O", 0.4883, 0.9901, 0.9639], ["Dy", 0.9407, 0.5802, 0.8591], ["O", 0.8603, 0.8709, 0.9113], ["O", 0.9678, 0.0722, 0.7459], ["Nb", 0.4725, 0.8376, 0.9409], ["O", 0.6773, 0.8513, 0.6377], ["O", 0.8433, 0.6658, 0.9627], ["O", 0.3352, 0.7592, 0.9131]]}, "definitions": "The barrier for holes is the channel's valence edge less the insulator's, and that for electrons is the insulator's conduction edge less the channel's. By our own rule, the glass's valence edge passes over one filled level for every 20 anions, which in oxides usually puts it 0.2 to 0.7 eV under the highest, and with nitrogen can put it further. Its conduction edge passes over up to as many empty levels that are spread over fewer than ten atoms.", "run_times": ["r²SCAN and HSE06 on the channel's crystal in our DFT code (8 atoms): 8 s on 16 vCPUs (Intel Xeon).", "melt, quench and vibrations of the glass with PET-MAD, 6 runs (99 atoms): 1,529 to 1,780 s each on 4 vCPUs (AMD EPYC).", "r²SCAN relaxation of the glass in our DFT code, 6 runs (99 atoms): 375 to 943 s each on 16 vCPUs (Intel Xeon).", "levels of the glass in our DFT code, once with HSE06 and twice with dielectric-dependent PBE0, 6 runs (99 atoms): 357 to 596 s each on 16 vCPUs (Intel Xeon).", "melt and quench of the insulator on the channel with PET-MAD, 10 runs (273 atoms): 925 to 1,387 s each on 16 vCPUs (AMD EPYC, Intel Xeon).", "r²SCAN relaxation of the stack in our DFT code, 10 runs (369 atoms): 254 to 592 s each on 16 vCPUs (Intel Xeon)."]}